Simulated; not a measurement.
{"property": "formation energy and charge levels of a defect in a 2D semiconductor or insulator", "host": "monolayer MoS₂ (2H) under 2% biaxial tension", "formula": "MoS2", "defect": "C on a site of S", "symbol": "C_S", "series": ["Atoms on a site of S, in monolayer MoS₂ under 2% biaxial tension, with what is put in changing", "C_S in monolayer MoS₂, with the biaxial strain changing"], "method": "Plane-wave PAW DFT in our DFT code, on a free-standing monolayer that repeats only in its plane, with no symmetry and no vibrations. r²SCAN+rVV10 made 69 rough relaxations in a cell of 48 sites at one k-point, from different sites, remade bonds, random moves and net spins, and from the lowest neutral shapes among 120 relaxations in the learned potential PET-MAD and in another. r²SCAN+rVV10 relaxed the lowest few at each charge in the main cell of 108 sites at Γ, and HSE06, which has no dispersion here, relaxed the lowest few of those, and each charge's shape at the next. r²SCAN+rVV10 also tried HSE06's lowest. rev-vdW-DF2 relaxed only r²SCAN+rVV10's lowest, or failing that HSE06's. Each of these three functionals has its own lattice, which is strained and held. Forces were brought under 0.025 eV/Å. The charges from −2 to +2 were tried. The screened hybrid is a single point on HSE06's structure. It is r²SCAN with a share of exact exchange that follows the sheet's calculated screening, from 6% at short range to 100% at long range. Spin–orbit coupling is only in the values that name it, which are single points with any moment along the normal. Each listed charge's lowest state in the main cell was tested by our DFT code's search for lower electronic states. A charged cell is corrected to a lone defect by our own form of the dielectric-slab correction (after Komsa and others, Phys. Rev. X 4, 031044), with r²SCAN+rVV10's static polarisabilities and the far atoms' potentials.", "lab_check_and_known_error": "This kind missed its lab check for levels, sites and ionisation energies, and passed it for the type of doping. The levels were measured by tunnelling in Mo and W dichalcogenides on substrates, while these sheets are free, and are themselves uncertain by 0.1 to 0.35 eV. With spin–orbit shifts added, HSE06's one-electron levels missed 21 measured depths by 0.30 eV on average (14% of the gap, against a mark of 10%), mostly by being shallower, and ordered 87% of clearly different pairs rightly. Its charge transition levels missed 12 by 0.29 eV (15%), the screened hybrid's by 0.27 (14%), and both ordered only 55% rightly. HSE06 had the measured type of doping in 24 of 26 cases, and the site, shape or spin in 10 of 14, some of them measured on thicker crystals, and two hosts' ionisation energies missed by 3% on average. Before doubtful measurements were set aside those were 25 of 29, 10 of 15 and, for three hosts, 6%. No formation energy was checked against a measurement. In r²SCAN+rVV10, and mostly in Mo and W dichalcogenides, a cell about twice as large moved formation energies and levels by 0.02 eV on average (under 1% of the mean energy or gap), though a shallow carrier's can move by 0.2. In that functional VASP repeated 49 formation energies to 0.02 eV on average (0.7% of their mean size), and 99 levels to under 0.01 eV (0.3% of the gap). In 59 cases from across this kind, a search with three times the starts found an HSE06 state that was over 0.1 eV lower (4% of a typical gap) at 10 of 195 charges, by up to 0.85 eV, though at none in a Mo or W dichalcogenide.", "definitions": "A defect counts as named while its guests stay near their sites and no other atom leaves its own by most of a bond. Other defects of the same atoms, such as swaps, weren't searched in full. Charge transition levels are thermodynamic, between the lowest shapes and spins found at each charge, and include the weakly screened energy of charging a sheet in vacuum. Of the band gaps, only the screened hybrid's and G₀W₀'s have that energy too, so a level just beyond another method's edge (a negative depth) can be inside a free sheet's gap. The screened hybrid's depths can be a few tenths of an eV too large, as its gap is mostly wider than G₀W₀'s and lacks spin–orbit coupling. A substrate or a dielectric would narrow the gap, and make donors and acceptors shallower. A carrier spreads over the cell if its mean weight on the outer half of the atoms is over 60% of that on all. A charge that is only such a carrier isn't counted, and a method that doesn't hold a charge has no value for its levels. A defect that is positive at mid-gap acts as a donor, and one that is negative as an acceptor, while a neutral one may still be a deep trap. There two charges are given where a level lies within 0.1 eV, and a neutral defect's spread carrier counts as given up. The screening length is 2π times the in-plane polarisability. One-electron levels are Kohn–Sham eigenvalues above that method's valence band, aligned by the far atoms with no charge correction. They're among the ten bands on either side of the last filled one, less those that spread over the cell. Without spin or spin–orbit coupling each holds two electrons. HSE06's solid reservoirs have r²SCAN+rVV10's cells, which are scaled to its own minimum unless they hold layers, chains or molecules. In a limit that is rich in one of the host's elements, the monolayer sets the other's, and no further compound is considered. A method in which the monolayer is unstable against its elements has no such limits. Heights count from the bent sheet, and nearest atoms are in Å from the defect's middle, with z along the normal. Moments are Hirshfeld's. A small v is a vacancy.", "notes": ["At the charge +2, r²SCAN+rVV10 didn't hold a further hole at the defect.", "At the charge +1, HSE06 didn't hold a further hole at the defect.", "In HSE06 the level to the charge -2 lies well inside the conduction band, and isn't listed."], "host_values": {"lattice_constants_Å": {"HSE06": [3.213], "r²SCAN+rVV10": [3.236], "rev-vdW-DF2": [3.233]}, "bonds_in_HSE06_Å": {"Mo–S": [2.4]}, "band_gap_eV": {"HSE06": 1.75, "screened hybrid": 2.24, "r²SCAN+rVV10": 1.29, "rev-vdW-DF2": 1.31, "r²SCAN+rVV10 with spin–orbit coupling": 1.29}, "valence_band_from_the_vacuum_eV": {"HSE06": -6.28, "screened hybrid": -6.51, "r²SCAN+rVV10": -6.02, "rev-vdW-DF2": -6.06, "r²SCAN+rVV10 with spin–orbit coupling": -6.01}, "static_screening_length_in_r²SCAN+rVV10_Å": 43.9, "formation_energy_eV_per_formula_unit": {"HSE06": -2.88, "r²SCAN+rVV10": -2.74, "rev-vdW-DF2": -2.64}}, "formation_energy_when_neutral_eV": {"from graphite and α-S": {"HSE06": 3.95, "r²SCAN+rVV10": 3.87, "rev-vdW-DF2": 3.73}, "on the two limits": "They are lower bounds, since a guest's own compounds with the host's elements may form first, which can raise them by several eV.", "Mo-rich, with C from graphite": {"HSE06": 2.51, "r²SCAN+rVV10": 2.5, "rev-vdW-DF2": 2.41}, "S-rich, with C from graphite": {"HSE06": 3.95, "r²SCAN+rVV10": 3.87, "rev-vdW-DF2": 3.73}}, "charge_with_the_Fermi_level_at_mid_gap": {"HSE06": "0", "screened hybrid": "0", "r²SCAN+rVV10": "0", "rev-vdW-DF2": "0"}, "charges_stable_within_the_gap": {"HSE06": [0, -1], "screened hybrid": [0, -1]}, "charge_transition_levels": [{"transition": "(0/-1)", "from_the_vacuum_eV": {"HSE06": -4.79, "screened hybrid": -4.88, "r²SCAN+rVV10": -4.85, "rev-vdW-DF2": -4.83, "r²SCAN+rVV10 with spin–orbit coupling": -4.85}, "above_the_valence_band_eV": {"HSE06": 1.49, "screened hybrid": 1.62, "r²SCAN+rVV10": 1.17, "rev-vdW-DF2": 1.23, "r²SCAN+rVV10 with spin–orbit coupling": 1.17}, "below_the_conduction_band_eV": {"HSE06": 0.26, "screened hybrid": 0.62, "r²SCAN+rVV10": 0.13, "rev-vdW-DF2": 0.08, "r²SCAN+rVV10 with spin–orbit coupling": 0.12}}], "agreement_of_the_methods": "HSE06, r²SCAN+rVV10 and rev-vdW-DF2 agree on the sign of the formation energy from the elements, and span 0.22 eV, or 6% of the largest. HSE06, screened hybrid, r²SCAN+rVV10 and rev-vdW-DF2 agree on its charge at mid-gap. From the vacuum, the 4 functionals' (0/-1) levels span 0.09 eV, or 5% of HSE06's gap.", "states": [{"charge": 0, "method": "HSE06", "net_spin_μB": 0, "structure": "One C lies 0.88 Å inwards from a site of S, with 3 Mo at 2.03 Å.", "Bader_charges_e": ["C -0.86"], "one_electron_levels_in_the_gap_eV": {"HSE06": [], "r²SCAN+rVV10 with spin–orbit coupling": ["1.12 (×2): empty"]}, "nearest_atoms": ["C 0.00 0.00 0.59", "Mo 0.00 -1.90 -0.11", "Mo 1.65 0.95 -0.11", "Mo -1.65 0.95 -0.11", "S 0.00 0.00 -1.61", "S -1.59 2.75 1.48", "S 1.59 -2.75 1.48", "S 3.18 0.00 1.48", "S -3.18 0.00 1.48", "S 1.59 2.75 1.48", "S -1.59 -2.76 1.48"]}, {"charge": -1, "method": "HSE06", "net_spin_μB": 1, "structure": "One C lies 0.58 Å inwards from a site of S, with 3 Mo at 2.04 Å.", "largest_moments_μB": ["C 0.47", "S 0.07", "Mo 0.05", "Mo 0.05", "Mo 0.05", "Mo 0.05", "Mo 0.05"], "Bader_charges_e": ["C -0.93"], "one_electron_levels_in_the_gap_eV": {"HSE06": ["0.74: up, filled, 42% on Mo, 34% on S, 24% on C"], "r²SCAN+rVV10 with spin–orbit coupling": ["0.68: filled"]}, "charge_correction_eV": 0.74, "nearest_atoms": ["C 0.00 0.00 0.89", "Mo 1.55 0.90 -0.09", "Mo 0.00 -1.79 -0.09", "Mo -1.55 0.90 -0.09", "S 0.00 0.00 -1.72", "S -1.58 2.73 1.48", "S 1.58 -2.73 1.48", "S -3.16 0.00 1.48", "S 3.16 0.00 1.48", "S 1.58 2.73 1.48", "S -1.58 -2.73 1.48"]}], "run_times": ["r²SCAN+rVV10 single point in our DFT code (48 atoms): 21 s on 4 vCPUs (Intel Xeon).", "r²SCAN+rVV10 rough relaxations of the search, up to eight in turn, in our DFT code, 15 runs (48 atoms): 63 to 902 s each on 4 vCPUs (AMD EPYC, Intel Xeon).", "relaxations with a learned potential, and not DFT (48 atoms): 9 s on one shared H100.", "relaxations with the learned potential PET-MAD, and not DFT (48 atoms): 75 s on 16 vCPUs (Intel Xeon).", "r²SCAN+rVV10 single point in our DFT code, 5 runs (108 atoms): 36 to 196 s each on 16 vCPUs (Intel Xeon).", "r²SCAN+rVV10 relaxation in our DFT code, 8 runs (108 atoms): 43 to 448 s each on 16 vCPUs (AMD EPYC, Intel Xeon).", "HSE06 single point in our DFT code (108 atoms): 9 s on one H200.", "HSE06 relaxation in our DFT code, 6 runs (108 atoms): 14 to 26 s each on one H100.", "HSE06 search for a lower electronic state in our DFT code, 3 runs (108 atoms): 43 to 48 s each on one H100.", "r²SCAN+rVV10 search for a lower electronic state in our DFT code, 3 runs (108 atoms): 172 to 582 s each on 16 vCPUs (AMD EPYC, Intel Xeon).", "screened hybrid single point in our DFT code (108 atoms): 485 s on 16 vCPUs (AMD EPYC).", "screened hybrid single point with a search for a lower electronic state in our DFT code, 3 runs (108 atoms): 30 to 71 s each on one H100.", "rev-vdW-DF2 single point in our DFT code (108 atoms): 69 s on 16 vCPUs (Intel Xeon).", "rev-vdW-DF2 relaxation with a search for a lower electronic state in our DFT code, 3 runs (108 atoms): 49 to 374 s each on 16 vCPUs (AMD EPYC, Intel Xeon).", "r²SCAN+rVV10 spin–orbit single point in our DFT code (108 atoms): 188 s on 32 vCPUs (Intel Xeon).", "r²SCAN+rVV10 spin–orbit single point with a search for a lower electronic state in our DFT code, 3 runs (108 atoms): 16 to 25 s each on one H100."]}